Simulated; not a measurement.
{"formula": "SrYAl4", "space_group": "F-43m", "property": "orbital make-up of the electronic states", "method": {"name": "r²SCAN, with Löwdin's projections of the states", "program": "our DFT code", "known_error": "In our tests on 61 crystals, our DFT code and VASP agreed within 0.05 eV on a centre and 1 point on a share nine times in ten, but another choice of orbitals often changes a share by 10 to 60% of itself, and typically moves a centre by 0.1 eV, or by 0.3 for an early metal's d and 0.7 for a metal's p."}, "notes": ["Our DFT code projects the states on free atoms' orbitals, made orthogonal by Löwdin's method, and our own script averages over energy, so counts and shares are approximate.", "A shell's centre is the mean energy of the middle 80% of its filled states, over all its element's atoms, and its marks are the means around their 10% and 90% points. Its count includes its share of the bonds, so a formally empty shell has one too.", "Energies are from the Fermi level, and states are counted down to −17 eV. A shell may have gaps between its marks, so its centre is a mean and needn't be a level. Weight in a distant band can pull a mark far out, and the centre too.", "Densities of states are of both spins, and are converged to about 5%, except beside narrow peaks and in dips. Those at the Fermi level are averaged over about 0.1 eV, so beside a steep edge they take in its tail.", "The rest of the states lies in shells that aren't named, such as most elements' outer s, or in no orbital, as between the atoms. Most metals' empty p shells aren't projected on, so their neighbours' counts and shares take in part of that weight.", "The empty d shell of Sr is projected on for the shares, and not for the counts.", "The d shells of Sr and Y are wide enough to take in part of the neighbours' states, so their weight in the filled states and at the Fermi level can be too high."], "values": {"filled_shells": {"Y 4d": {"electrons_per_atom": 2.2, "centre_eV": -1.79, "lower_mark_eV": -5.1, "upper_mark_eV": -0.3}, "Al 3p": {"electrons_per_atom": 2.4, "centre_eV": -2.85, "lower_mark_eV": -6.7, "upper_mark_eV": -0.6}}, "states_at_the_fermi_level_per_eV_per_atom": 0.46, "mean_states_per_eV_per_atom_in_ranges_from_the_fermi_level": {"−1.5 to 0 eV": 0.47, "−0.3 to 0 eV": 0.4, "0 to 0.3 eV": 0.67, "0 to 1.5 eV": 0.42}, "shares_at_the_fermi_level_percent": {"Al 3p": 44, "Y 4d": 29, "Sr 4d": 17, "the rest": 11}, "states_at_the_fermi_level_per_eV_per_atom_of_its_element": {"Sr 4d": 0.46, "Y 4d": 0.78, "Al 3p": 0.3}}, "structure": {"cell": {"a": 8.042}, "sites": [["Sr", "4a", 0, 0, 0], ["Y", "4c", 0.25, 0.25, 0.25], ["Al", "16e", 0.6245, 0.6245, 0.6245]], "relaxed_in": "r²SCAN", "starting_structure": "a calculated one from the Alexandria database"}, "ground_state": {"method": "r²SCAN", "program": "our DFT code", "energy_above_hull_meV_per_atom": 52, "magnetic_order": "none"}, "notes_on_the_results": {"notes": ["Within 1.5 eV of the Fermi level the density of states, per eV and atom and averaged over about 0.1 eV, is highest (0.75) at +0.15 eV. It stays above half of that from −0.88 to +0.38 eV. Within 1.5 eV of the Fermi level it is lowest (0.23) at +0.60 eV."]}, "run_times": {"this_property": ["Our DFT code, r²SCAN single point with density of states, 2 runs (6 atoms, 8×8×8 k-mesh, 14×14×14 k-mesh for the density of states): 21 s each on 4 vCPUs (AMD EPYC).", "Of these, the runs added for the analysis of the shells (methods run: r²SCAN) used 84 vCPU-seconds.", "Of these, the runs added for the analysis of the Fermi level (methods run: r²SCAN) used 84 vCPU-seconds.", "A calculation may also rest on runs that weren't added for it."]}}